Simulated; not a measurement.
{"formula": "KAg2AsO4", "space_group": "I-42m", "property": "lattice thermal conductivity", "of": {"temperature_K": 300}, "method": {"name": "harmonic phonons by finite displacements in r²SCAN", "program": "Our DFT code for the forces and phonopy 4.13 for the interpolation, with our own scripts for the force constants and sums", "known_error": "In our tests of r²SCAN, 11 of 136 crystals with a measured structure had an imaginary mode, and in 7 crystals whose lowest mode was at 20i to 73i cm⁻¹, VASP's lay within 9 cm⁻¹ of it."}, "notes": ["Wavevectors q are in the reciprocal axes of the conventional cell.", "The remaining notes are on the crystal's structure and ground state.", "r²SCAN puts Cu's and Ag's filled d levels too high, so such a compound's gap is typically 0.8 to 1.5 eV too narrow, and can close."], "caution": "Some of these results are doubtful; see the notes after them.", "structure": {"cell": {"a": 5.936, "c": 6.942}, "sites": [["K", "2a", 0, 0, 0], ["Ag", "4d", 0, 0.5, 0.25], ["As", "2b", 0, 0, 0.5], ["O", "8i", 0.1668, 0.1668, 0.6394]], "relaxed_in": "r²SCAN", "starting_structure": "a measured one from the Crystallography Open Database"}, "values": {"conductivity_W_per_m_K": null}, "ground_state": {"method": "r²SCAN", "program": "our DFT code", "energy_above_hull_meV_per_atom": 0, "magnetic_order": "none"}, "notes_on_the_results": {"notes": ["No conductivity was calculated, since the Boltzmann equation needs every phonon to be real.", "There are imaginary modes at 3 of the 4 wavevectors that were calculated. The lowest calculated mode is 42i cm⁻¹ at q = (1/2, 1/2, 0). It has 93% of its kinetic energy on Ag, and moves the atoms mostly along c. Ag moves furthest. So the crystal would distort at 0 K, unless zero-point motion prevents it. Heat can make such a structure stable, which harmonic phonons can't show."]}, "run_times": {"this_property": ["Our DFT code, r²SCAN single point (8 atoms, 8×8×8 k-mesh): 21 s on 4 vCPUs (AMD EPYC).", "Our DFT code, r²SCAN single point, 34 runs: from 14 s (8 atoms, 8×8×8 k-mesh) to 32 s (16 atoms, 256 k-points) on 16 vCPUs (AMD EPYC), summing to 14 min.", "Our DFT code, r²SCAN DFPT permittivity and Born charges with their ground state (8 atoms, 5×5×5 k-mesh, further k-points of its own for the field's response): 45 s on 4 vCPUs (AMD EPYC).", "phonopy, phonon spectrum and thermal properties from given force constants (8 atoms): 3 s on 4 vCPUs (AMD EPYC).", "phonopy, phonon density of states from given force constants (8 atoms): 2 s on 4 vCPUs (AMD EPYC).", "Together these used 3.8 vCPU-hours."]}}